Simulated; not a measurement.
{"formula": "Sb2Te2S", "space_group": "R-3m", "property": "point defect", "of": {"defect": "Te on Sb's site"}, "method": {"name": "HSE06 supercell at one k-point, with the atoms held where r²SCAN+rVV10 left them after a search in PBEsol, and corrected for its size", "program": "VASP 6.6.1, with our DFT code for the band gap and the permittivities, our DFT code for the step to the valence-band top, and pydefect 0.10.1 for the correction", "known_error": "This sort of defect wasn't checked systematically, but donors' levels deeper than 0.1 eV were 0.3 eV from measured ones on average, and anion vacancies' 0.5 eV. Any check of this hybrid's levels against measurement, here or in the notes, used r²SCAN's step from the supercell's highest filled level to the valence-band top. None was repeated with the hybrid's own step, which is used here. That step is calculated in our DFT code, and is taken to be the same in VASP."}, "notes": ["Only the nearest neighbours are listed, so longer bonds may be left out.", "The remaining notes are on the crystal's structure and ground state.", "Without spin–orbit coupling, a narrow gap in r²SCAN+rVV10 of a compound of Sb, Te, Hg or Tl can be too wide as well as too narrow.", "With spin–orbit coupling a gap in r²SCAN+rVV10 is usually too narrow, so it needn't be nearer the real one than the gap without."], "caution": "Some of these results are doubtful; see the notes after them.", "values": {"host_band_gap_eV": 0.46, "stable_charges": [1, -1], "further_charges_may_be_stable": true, "transition_levels": [{"charges": "+1/-1", "above_valence_band_eV": 0.34, "below_conduction_band_eV": 0.11}]}, "structure": {"cell": {"a": 4.156, "c": 30.055}, "sites": [["Sb", "6c", 0, 0, 0.3887], ["Te", "6c", 0, 0, 0.2199], ["S", "3a", 0, 0, 0]], "relaxed_in": "r²SCAN+rVV10", "starting_structure": "a calculated one from the Alexandria database"}, "ground_state": {"method": "r²SCAN+rVV10", "program": "our DFT code", "energy_above_hull_meV_per_atom": 2, "magnetic_order": "none"}, "notes_on_the_results": {"notes": ["Charges from +1 to −1 were calculated, in a supercell of 50 atoms whose images lie 11.0 Å apart. There, at one mean-value k-point, away from Γ, VASP relaxed ten defect structures with PBEsol, and then, with r²SCAN+rVV10, the best at each charge that the defect held. A relaxation stops, often at its first step in the second functional, once it is predicted to gain under 4 meV more in the first or 8 meV in the second, and that gain is counted. One that runs out of steps may have up to 50 meV left. The size correction (after Kumagai and Oba) uses a static permittivity of 17 to 156 by axis, from our DFT code's perturbation theory with r²SCAN. That functional gives this crystal a direct gap of only 0.30 eV, so the permittivity is a rough one, from a coarse k-mesh that avoids the points of high symmetry.", "VASP then ran HSE06 on three of the defect's structures and on the perfect cell, with the atoms held. Those are the states that were stable in r²SCAN or might become so, and the hybrid hasn't tested any other charge. The valence-band top is the perfect cell's highest level, moved by HSE06's own step from its k-point to the true top, and the gap of 0.5 eV is HSE06's by our DFT code. Spin–orbit coupling is left out, and may narrow that gap by up to a few tenths of an eV. The step from the perfect cell's highest filled level to the valence-band top is 0.41 eV, by two HSE06 runs in our DFT code on r²SCAN+rVV10's structures: the perfect supercell at its one k-point, and the crystal's own cell on a k-mesh. Having only one k-point shifts that level, usually downwards through the exact exchange, and counting the step from it cancels that error.", "As the Fermi level rises through the gap, the defect's charge goes from +1 to −1. (+1/−1) lies 0.34 eV above the valence-band top and 0.11 eV below the conduction-band bottom. It takes more than one electron at once, but there the charge 0 lies 0.08 eV higher, so near that a negative U isn't shown.", "Counting from the valence-band top, the study from r²SCAN+rVV10's energies, in the same gap, has (+1/−1) at 0.40 eV.", "At a charge of +1, it has 3 S at 2.90 Å and 3 Te at 2.92 to 2.97 Å, where Sb had 3 S at 2.92 Å and 3 Te at 2.97 Å. At a charge of −1, it has 3 S at 2.86 to 3.18 Å and 3 Te at 2.88 to 3.52 Å, where Sb had 3 S at 2.92 Å and 3 Te at 2.97 Å.", "The level (+1/−1) lies so near the conduction-band bottom that the charge −1 may not be stable."]}, "run_times": {"this_property": ["Our DFT code, r²SCAN single point, 2 runs (5 atoms): 6 s (100 k-points) and 8 s (338 k-points) on 4 vCPUs (AMD EPYC).", "Our DFT code, r²SCAN single point with band energies, 4 runs (5 atoms): from 4 s (121 k-points, bands at 4 k-points) to 7 s (169 k-points, bands at 88 k-points) on 4 vCPUs (AMD EPYC), summing to 23 s.", "Our DFT code, HSE06 single point with band energies (5 atoms, 100 k-points, bands at 4 k-points): 38 s on 16 vCPUs (AMD EPYC).", "Our DFT code, r²SCAN DFPT permittivity and Born charges with their ground state (5 atoms, 64 k-points): 3.6 min on 4 vCPUs (AMD EPYC).", "Our DFT code, r²SCAN DFPT Γ-point phonons with their ground state (5 atoms, 64 k-points): 7.0 min on 4 vCPUs (AMD EPYC).", "pydefect, finite-size charge corrections, 12 runs: 3 to 4 s each on 4 vCPUs (AMD EPYC), summing to 37 s.", "Our DFT code, HSE06 single point of the perfect supercell for the step to the valence-band top (50 atoms, 1 k-point): 11 s on 16 vCPUs (Intel Xeon).", "Our DFT code, HSE06 single point with band edges for the step to the valence-band top (5 atoms, 147 k-points): 8 s on 16 vCPUs (Intel Xeon).", "Its runs, timed or not, include those on the perfect crystal, and the semilocal search for the defect's structures."]}}